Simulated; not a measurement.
{"material": "amorphous Si₄₃Al₃₄Zr₂₃ oxynitride with 11% N", "family": "silicate glasses and oxynitrides", "design": {"base": "Si", "second": "Al", "second_percent": 34, "third": "Zr", "third_percent": 23, "fourth": null, "fourth_percent": 0, "nitrogen": 11}, "nominal_atomic_percent": {"Al": 12.43, "N": 6.98, "O": 56.45, "Si": 15.72, "Zr": 8.41}, "method": "One cell of this glass, which learned potentials quenched from the melt and DFT then relaxed. One cell's values scatter about the glass's. Springs kept the hot anions from pairing. So fast a quench leaves more disorder than a real glass has, and the composition may really crystallise or unmix. VASP then calculated the cells in r²SCAN+rVV10 at one k-point, without spin. A cell counts as relaxed if no force is over 0.15 eV/Å. A learned potential proposes how the ions follow a strain or a field, and directions in which it slides are pinned. That can leave one cell's modulus a fifth too high. The moduli are Voigt's averages, an upper bound. Neighbours are counted within 1.32 times the cation's usual distance to its three nearest anions, and their means are over the cations. The mean bond length averages each kind of bond's median. The formation energy is from the elements' crystals and molecules, whose runs had their own cutoff and k-meshes, with no correction. The electrons' responses are plain r²SCAN's. The spectrum is of independent electrons on a finer mesh, with the empty bands raised by HSE06's shift. Tauc's line is fitted where α is 30,000 to 200,000 per cm, and no gap is given where it ends well below the cells' lowest transitions. The index is at 633 nm, from ε∞ in a finite field, with that spectrum's dispersion.", "check_against_measurements": {"summary": "Against measurements on dense films and bulk glasses of oxides and oxynitrides, this method's mean error, and its root-mean-square error in a change, were: density 1% low and 5% (45 cases); Young's modulus 18% low and 21% (29 cases); index 1% high and 3% (34 cases); dielectric constant κ 3% low and 37% (76 cases); Tauc gap 13% low and 23% (31 cases, and 1 with no value). Over amorphous materials of all sorts, they were 1% high and 2% for 50 bond lengths, and 1% high and 13% for 53 coordination numbers. No formation energy or thermal conductivity was compared.", "properties": {"density": {"bar": "met", "least_change_taken_as_resolved": "12%"}, "Young's modulus": {"bar": "missed, with an error in a change of 21% (23% among films), against a bar of 11% and 64% for predicting no change", "least_change_taken_as_resolved": "26%"}, "refractive index": {"bar": "missed, with an error in a change of 4.1% among films, against a bar of 3.5% and 19% for predicting no change", "least_change_taken_as_resolved": "7%"}, "dielectric constant κ": {"bar": "missed, with an error in a change of 37% (45% among films), against a bar of 15% and 90% for predicting no change", "least_change_taken_as_resolved": "45%"}, "Tauc gap": {"bar": "missed, with an error in a change of 23%, against a bar of 9% and 39% for predicting no change", "least_change_taken_as_resolved": "26%"}, "mean bond length": {"bar": "missed, with an error in a change of 2.7% among films, against a bar of 2% and 22% for predicting no change", "least_change_taken_as_resolved": "4%"}, "mean coordination number": {"bar": "missed, with an error in a change of 13% (15% among films), against a bar of 10% and 69% for predicting no change", "least_change_taken_as_resolved": "17%"}}}, "atoms_in_the_cell": {"Al": 13, "N": 7, "O": 59, "Si": 16, "Zr": 9}, "density_g_per_cm3": 3.353, "youngs_modulus_gpa": 118.625, "mean_coordination": 4.579, "mean_bond_length_angstrom": 1.853, "formation_energy_ev_per_atom": -2.973, "bulk_modulus_gpa": 90.034, "shear_modulus_gpa": 46.323, "failures": [], "structure_from_the_learned_potential": {"cubic_cell_side_angstrom": 10.986, "positions_angstrom": {"Al": [[4.24, 0.989, 6.168], [7.004, 3.168, 0.584], [9.352, 1.064, 4.221], [8.268, 8.052, 0.066], [7.255, 5.808, 2.239], [6.286, 0.226, 0.234], [1.128, 0.025, 6.259], [9.828, 3.468, 2.069], [3.885, 0.525, 1.685], [7.955, 5.353, 9.084], [10.688, 6.609, 10.061], [3.719, 3.349, 4.821], [1.974, 8.338, 6.282]], "N": [[2.907, 10.206, 2.567], [2.135, 2.54, 9.94], [5.224, 6.711, 10.092], [0.977, 5.2, 9.963], [10.721, 0.514, 0.776], [10.954, 6.401, 0.935], [0.431, 3.546, 1.243]], "O": [[5.808, 6.946, 1.815], [4.219, 5.693, 3.456], [5.302, 10.87, 9.758], [8.369, 0.071, 5.407], [8.811, 6.55, 10.047], [10.619, 3.487, 6.262], [5.855, 1.504, 5.582], [1.348, 9.233, 0.454], [2.137, 4.06, 7.748], [4.354, 4.216, 0.078], [3.972, 8.544, 0.724], [4.522, 10.746, 4.654], [8.814, 0.192, 2.728], [4.142, 4.369, 6.123], [6.831, 4.395, 10.136], [5.781, 6.905, 5.93], [9.025, 5.015, 2.331], [5.603, 0.044, 1.971], [10.172, 7.231, 3.49], [6.645, 8.76, 0.12], [10.774, 7.736, 8.73], [5.896, 1.933, 0.305], [4.62, 4.836, 8.532], [10.173, 2.538, 3.531], [6.579, 9.051, 3.914], [8.353, 7.172, 1.612], [3.033, 0.386, 0.118], [7.581, 1.973, 3.849], [10.839, 3.015, 8.789], [5.963, 8.79, 8.18], [4.385, 10.769, 7.446], [7.004, 0.161, 7.721], [0.2, 10.269, 9.392], [0.626, 9.371, 6.937], [9.254, 9.889, 7.681], [0.333, 5.087, 4.188], [8.754, 4.296, 7.949], [2.043, 7.688, 2.382], [6.979, 6.151, 7.907], [2.422, 5.221, 1.584], [8.011, 0.123, 0.187], [9.73, 8.949, 0.099], [2.206, 9.919, 5.319], [8.65, 2.467, 1.126], [5.166, 3.158, 3.828], [3.25, 2.179, 1.978], [0.055, 0.921, 5.174], [7.168, 6.109, 3.969], [2.876, 1.898, 5.367], [9.493, 6.357, 5.888], [7.137, 3.872, 5.651], [1.138, 7.136, 5.271], [9.111, 1.628, 7.392], [6.423, 4.316, 1.787], [1.896, 0.671, 7.661], [4.192, 2.29, 7.766], [2.419, 3.951, 3.876], [3.22, 7.713, 7.286], [3.642, 8.169, 4.373]], "Si": [[5.231, 5.052, 10.049], [9.787, 6.512, 2.087], [9.078, 0.753, 1.19], [8.462, 0.179, 7.053], [2.551, 8.92, 1.479], [10.646, 9.251, 8.255], [1.009, 5.055, 0.695], [10.673, 6.446, 4.831], [9.781, 3.094, 7.596], [3.737, 3.842, 7.575], [3.316, 9.769, 4.125], [5.726, 10.354, 8.279], [5.371, 7.752, 0.426], [10.965, 9.988, 0.002], [1.268, 3.754, 9.127], [6.493, 2.749, 4.741]], "Zr": [[2.29, 6.165, 3.538], [0.747, 2.986, 4.767], [3.2, 0.948, 9.112], [7.57, 5.744, 6.009], [5.523, 7.351, 3.991], [6.526, 10.954, 3.869], [1.467, 1.844, 0.717], [5.014, 7.121, 7.886], [4.187, 4.049, 2.019]]}}, "structure_relaxed_by_dft": {"cubic_cell_side_angstrom": 10.967, "positions_angstrom": {"Al": [[4.231, 0.975, 6.157], [6.991, 3.154, 0.576], [9.329, 1.063, 4.204], [8.246, 8.043, 0.063], [7.25, 5.792, 2.239], [6.274, 0.203, 0.234], [1.12, 0.034, 6.235], [9.819, 3.465, 2.054], [3.881, 0.531, 1.69], [7.94, 5.339, 9.075], [10.67, 6.594, 10.038], [3.721, 3.343, 4.808], [1.959, 8.331, 6.278]], "N": [[2.887, 10.199, 2.561], [2.142, 2.537, 9.927], [5.217, 6.692, 10.087], [0.982, 5.197, 9.936], [10.697, 0.519, 0.776], [10.939, 6.397, 0.929], [0.451, 3.547, 1.239]], "O": [[5.798, 6.927, 1.815], [4.219, 5.681, 3.459], [5.282, 10.847, 9.742], [8.352, 0.069, 5.394], [8.789, 6.543, 10.034], [10.582, 3.48, 6.237], [5.841, 1.503, 5.571], [1.347, 9.226, 0.434], [2.146, 4.051, 7.727], [4.343, 4.186, 0.077], [3.958, 8.533, 0.721], [4.521, 10.721, 4.641], [8.783, 0.186, 2.714], [4.155, 4.359, 6.11], [6.819, 4.379, 10.122], [5.764, 6.885, 5.922], [9.02, 5.012, 2.326], [5.59, 0.026, 1.966], [10.141, 7.236, 3.49], [6.625, 8.76, 0.128], [10.751, 7.725, 8.711], [5.885, 1.914, 0.315], [4.619, 4.824, 8.521], [10.158, 2.527, 3.504], [6.587, 9.027, 3.915], [8.332, 7.163, 1.607], [3.03, 0.391, 0.127], [7.589, 1.973, 3.851], [10.833, 2.998, 8.768], [5.949, 8.759, 8.181], [4.368, 10.731, 7.426], [6.975, 0.164, 7.704], [0.19, 10.263, 9.368], [0.617, 9.368, 6.924], [9.214, 9.862, 7.67], [0.328, 5.083, 4.171], [8.743, 4.282, 7.953], [2.018, 7.687, 2.379], [6.966, 6.141, 7.902], [2.431, 5.226, 1.583], [7.998, 0.127, 0.16], [9.71, 8.937, 0.102], [2.196, 9.902, 5.308], [8.635, 2.467, 1.117], [5.176, 3.163, 3.823], [3.258, 2.182, 1.992], [0.048, 0.923, 5.147], [7.157, 6.082, 3.969], [2.881, 1.89, 5.352], [9.482, 6.355, 5.897], [7.143, 3.855, 5.671], [1.135, 7.131, 5.265], [9.087, 1.62, 7.39], [6.42, 4.307, 1.779], [1.892, 0.681, 7.633], [4.195, 2.273, 7.754], [2.424, 3.957, 3.87], [3.204, 7.701, 7.283], [3.633, 8.151, 4.359]], "Si": [[5.223, 5.034, 10.043], [9.775, 6.517, 2.082], [9.053, 0.754, 1.18], [8.433, 0.176, 7.037], [2.538, 8.913, 1.474], [10.614, 9.239, 8.237], [1.023, 5.061, 0.687], [10.652, 6.445, 4.826], [9.765, 3.084, 7.582], [3.745, 3.827, 7.559], [3.305, 9.753, 4.114], [5.706, 10.325, 8.266], [5.357, 7.74, 0.431], [10.942, 9.979, 10.966], [1.275, 3.749, 9.106], [6.496, 2.747, 4.743]], "Zr": [[2.29, 6.169, 3.539], [0.743, 2.989, 4.742], [3.193, 0.932, 9.095], [7.558, 5.738, 6.006], [5.516, 7.337, 3.991], [6.52, 10.93, 3.864], [1.467, 1.844, 0.73], [4.996, 7.092, 7.872], [4.19, 4.049, 2.023]]}}, "run_times": ["melt and quench on the learned potential PET-MAD-S 1.6 (with VASP's single points, to correct its pressure), 6 runs (98 to 104 atoms): 8,809 to 10,772 s each on 4 vCPUs (AMD EPYC).", "r²SCAN+rVV10 relaxation in VASP, 6 runs (98 to 104 atoms): 280 to 660 s each on 16 vCPUs (AMD EPYC, Intel Xeon).", "r²SCAN response to a field in VASP, 4 runs (99 to 104 atoms): 673 to 2,605 s each on 16 vCPUs (AMD EPYC, Intel Xeon).", "r²SCAN+rVV10 force constants in VASP, 4 runs (99 to 104 atoms): 432 to 599 s each on 16 vCPUs (AMD EPYC).", "r²SCAN+rVV10 elastic constants in VASP, 6 runs (98 to 104 atoms): 692 to 1,180 s each on 16 vCPUs (AMD EPYC).", "HSE06 levels in VASP, 4 runs (99 to 104 atoms): 117 to 202 s each on 16 vCPUs (AMD EPYC, Intel Xeon).", "r²SCAN optical spectrum in VASP, 4 runs (99 to 104 atoms): 484 to 988 s each on 16 vCPUs (AMD EPYC, Intel Xeon)."]}